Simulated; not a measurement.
{"formula": "Ba3ZnMo2O9", "space_group": "C2", "property": "refractive index and optical absorption", "method": {"name": "r²SCAN+U by independent particles, moved to HSE06's gap, without excitons, local fields, phonons or spin–orbit coupling", "program": "dft", "known_error": "We have no test on magnets, and in our tests on 54 other crystals with direct gaps over 1.2 eV, it missed the refractive index measured below the gap by 3% on average."}, "notes": ["In a magnet one shift for all transitions is crude, and those within an ion's own shell, which colour many such crystals, are missing.", "The onsets share the error of HSE06's gap. In our one test on a magnet of a 4d or 5d metal HSE06's gap was about 2 eV wider than the measured one, and in 44 magnetic insulators of 3d metals it missed by 0.7 eV on average.", "The remaining notes are on the crystal's structure and ground state.", "The gap in r²SCAN+U may be too narrow, but a U on Mo or W can also open a gap in a crystal that is really a metal.", "r²SCAN+U can choose the wrong magnetic order, or give one to a crystal that really has none.", "A U can give moments to a compound with one d electron that really has none, as it does the metal SrVO₃, and VO₂, whose ions really pair.", "With a U, an order of the d orbitals can distort a crystal far more than it really does."], "caution": "Some of these results are doubtful; see the notes after them.", "structure": {"cell": {"a": 10.031, "b": 5.724, "c": 7.063, "beta": 90.77}, "sites": [["Ba", "2a", 0, 0, 0], ["Ba", "4c", 0.1664, 0.505, 0.3381], ["Zn", "2b", 0, 0.9985, 0.5], ["Mo", "4c", 0.166, 0.5052, 0.8264], ["O", "2a", 0, 0.5015, 0], ["O", "4c", 0.0867, 0.7478, 0.6749], ["O", "4c", 0.0886, 0.2651, 0.6827], ["O", "4c", 0.1722, 0.0092, 0.3275], ["O", "4c", 0.2469, 0.7272, 0.0016]], "relaxed_in": "r²SCAN+U (U = 2.7 eV on Mo)", "starting_structure": "a calculated one from the Alexandria database"}, "values": {"refractive_index_at_long_wavelengths": 2.39, "electronic_permittivity": 5.7, "refractive_index_at_589_nm": 2.05, "refractive_index_at_589_nm_by_polarisation": {"at 22° from c": 1.54, "along b": 2.23, "at 21° from a": 2.56}, "birefringence_at_long_wavelengths": 0.047, "birefringence_at_589_nm": 1.017, "abbe_number": null, "onset_of_direct_absorption_at_1_per_μm_eV": 1.87, "onset_above_band_gap_eV": 0.6, "onset_of_direct_absorption_at_10_per_μm_eV": 1.95, "direct_absorption_at_589_nm_per_μm": 28, "efficiency_of_an_ideal_solar_cell_0.5_μm_thick_by_direct_absorption_percent": 13.6}, "ground_state": {"method": "r²SCAN+U", "program": "dft", "energy_above_hull_meV_per_atom": 14, "magnetic_order": "antiferromagnetic"}, "notes_on_the_results": {"notes": ["Every transition is moved up by 0.39 eV, which makes the least direct gap 1.29 eV, as in HSE06. The band gap in HSE06 is 1.27 eV, and without phonons nothing is absorbed between the two.", "The transition across r²SCAN+U's least direct gap is forbidden or nearly so: its Kane energy 2|p|²/m is under 0.01 eV. No transition at that point up to 3.0 eV higher has a mean Kane energy of 1 eV.", "Direct absorption that is under 1 per μm, but can still matter in a thick piece, begins at the least direct gap of 1.29 eV.", "The polarisations' onsets lie close together: their spread, from where one reaches 1 per μm to where all do, is 0.07 eV.", "Up to 8 eV, the mean ε₂, smoothed by 0.1 eV, has peaks of 5.0 at 2.0 eV, 1.7 at 2.6 eV and 5.2 at 5.1 eV.", "Light of 589 nm lies above the direct gap, so the index there is the real part of a complex one, which we haven't tested and which can change fast with the wavelength. The mean index doesn't rise from 656 nm to 486, where it is 3.13 and 2.51, so it has no Abbe number.", "Sunlight (AM1.5G) offers 36.8 mA/cm² above the band gap of 1.27 eV, of which a film 500 nm thick on a mirror, with no reflection at its front, absorbs 15.6. With only the radiative loss of a perfect absorber with that gap, a film's efficiency would be 13.6%.", "HSE06 can hold up moments and open a false gap in a compound of a 4d or 5d metal that is really a metal, as many ruthenates and molybdates are.", "The remaining notes are on the crystal's structure and ground state.", "The crystal's relaxation began in space group P-3m1 with 15 atoms in the primitive cell, and didn't keep that symmetry."]}, "run_times": {"this_property": ["HSE06 single point with band energies, 2 runs (30 atoms, 18 k-points, bands at 7 k-points, spin-polarised): 73 to 77 s each on 16 vCPUs (AMD EPYC).", "PBEsol+U single point, 2 runs (30 atoms, 8 k-points, spin-polarised): 13 s each on 4 vCPUs (AMD EPYC).", "PBEsol+U search for the lowest filling of the orbitals (30 atoms, 8 k-points, spin-polarised, light settings): 85 s on 4 vCPUs (AMD EPYC).", "r²SCAN+U single point with independent-particle optics (30 atoms, 120 k-points, 262 bands, k·p interpolation between the k-points, spin-polarised): 3.7 min on 16 vCPUs (AMD EPYC).", "r²SCAN+U single point with independent-particle optics (30 atoms, 120 k-points, 1 k-point for the optics, 89 empty bands, spin-polarised): 3.2 min on 16 vCPUs (AMD EPYC).", "Together these used 2.6 vCPU-hours."]}}